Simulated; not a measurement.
{"reaction": "[As(C₂H₄NO₂)(OH)₅]⁻ + C₂H₅NO₂ ⇌ [AsO(C₂H₄NO₂)₂(OH)₂]⁻ + 2 H₂O", "what": "Exchange of hydroxide, oxide or water for C₂H₅NO₂, to give As(V) with 2 × glycinate, at a net charge of −1", "ligand": {"name": "glycinate", "as_a_neutral_molecule": "C₂H₅NO₂", "SMILES_without_its_movable_protons,_and_with_its_donors_numbered": "[NH2:1]CC([O-:2])=[O:3]"}, "about": "An equilibrium in water at 25 °C and infinite dilution, of the sort that decides what wet etches, cleans and polishes dissolve and keep in solution. A complex here has one central atom, and is given in its lowest form found, with whatever number of bound waters that has. Ions and ligands are crossed to fill series, so many of these species would really precipitate, polymerise or react further, or form too slowly to be seen, and none of that is considered.", "series": ["Exchange of hydroxide, oxide or water for C₂H₅NO₂, to give M(V) with 2 × glycinate, at a net charge of −1", "Exchange of hydroxide, oxide or water for L, with a charge of 0, to give As(V) with 2 × L, at a net charge of −1", "Exchange of hydroxide, oxide or water for C₂H₅NO₂, to give As(V) with n × glycinate, at a net charge of −1", "Exchange of hydroxide, oxide or water for C₂H₅NO₂, to give As(V) with 2 × glycinate, at a net charge of q"], "method": {"solvent": "There are two models of the water, both inside a continuum. The fuller one gives each solute 12 explicit outer waters, beyond any that are bound to its centre. The other has no outer waters. The continuum has no hydrogen bonds, and hydrates small or highly charged ions too weakly, so without outer waters a reaction that neutralises charge is often too favourable by many powers of ten.", "structures": "The learned potential OrbMol-v2, with a cheap continuum and corrections from DFT, searched the number of bound waters, the donors, the protons' places, the shape and the conformation. The lowest forms were then relaxed in B3LYP-D4 by PySCF, in C-PCM water with SMD's radii, with def2-SVP on H to F, def2-TZVP on heavier atoms (less the main groups' f functions), and diffuse functions on N, chalcogens and halogens. They were ranked by their free energy in ωB97M-V, the main method, less 8 kJ/mol for each bound water, which is our estimate of its gain from outer waters. The lowest was given outer waters, as were any close second and any likely form with one or two more bound waters, which may last only among outer ones. The lowest of those was then taken, by that method and the potential's vibrations, or by DFT's own where those were in doubt. It's used in every method. The model with no outer waters uses the form from which that cluster was begun, which needn't be its own lowest. Except under its clusters, a species is described below as it is with no outer waters.", "outer_waters": "The learned potential searched about 250 arrangements of the outer waters on that form, and B3LYP-D4 relaxed the whole of the likeliest cluster in which the solute keeps its protons and ligands. Its vibrations are from one-sided differences of DFT's forces, less the potential's estimate of their anharmonic error. A solute X has the chemical potential of X(H₂O)₁₂, less that of (H₂O)₁₂ at a twelfth of the liquid's concentration. One minimum so stands for the liquid's many arrangements. Bound waters may come off as it relaxes, which leaves more than 12 outer ones, and those further ones are subtracted at water's own chemical potential. The solute's conformation isn't searched again among the waters, so it may keep an inner hydrogen bond that they would really open. A free ligand, or an ion with only water's ligands, usually has the mean of two or three independent searches. Any CCSD(T) value with outer waters is ωB97M-V's, plus what CCSD(T) changes in the reaction without them, in which each proton is for this counted as H₃O⁺ less H₂O. There is none if a species has another form among the waters.", "free_energies": "All methods share the terms for nuclear motion: a rigid rotor with B3LYP-D4's unscaled harmonic vibrations, from differences of its forces, with Grimme's free-rotor entropy for modes under about 100 cm⁻¹. Small imaginary wavenumbers, which waters' nearly free turns often give, count as real. The terms include the spin's multiplicity and the symmetry number, which for a complex and its clusters is that of its donors on the nearest ideal polyhedron, halved if it's chiral and its ligand isn't. A linear complex has the whole molecule's, if that is larger. Other forms, conformers and orbital degeneracy aren't counted. Solutes are at 1 mol/L, and water is the pure liquid.", "energies": "Final energies are single points by PySCF, in the def2-TZVPD basis with density fitting, in SMD's continuum of water at 25 °C, with SMD18's radii for Br and I and at least 2 Å for each metal. Elements past Kr have def2's scalar-relativistic core potentials, and there is no other relativity, no spin–orbit coupling and no counterpoise correction. The second continuum is C-PCM, with 1.2 times the van der Waals radii (1.32 Å for H, and at least 2.4 Å for metals) and no surface tensions. The values in a vacuum are on the same structures. There most ions with two or more negative charges don't bind their last electrons, which only the basis holds in. CCSD(T) is a composite estimate of its basis limit in a vacuum, with ωB97M-V's solvation energy added: Hartree–Fock in quadruple zeta, MP2's correlation extrapolated from triple and quadruple zeta (both by PySCF), and Psi4's DLPNO-CCSD(T) less its local MP2 in triple zeta, with its normal cut-offs, but for a tight one on pairs and looser ones on triples. The bases are jun-cc-pV(n+d)Z for H, B to F and Al to Cl, cc-pwCVnZ for the d block, and aug-cc-pwCVnZ less its highest diffuse shell for the heavier p block, with core potentials from Cu on. The d block's outer cores and the heavier p block's d shells are correlated, and other cores are frozen. On 14 small reactions of ours, the local approximation was 0.014 eV (0.6% of their mean size) from canonical CCSD(T) on average, and at most 0.04 eV (3%), and bound every complex a little too weakly.", "water": "With outer waters, a water molecule's chemical potential is the step from (H₂O)₁₂ to (H₂O)₁₃, by the means of about 16 searches of each. Without them, it's that of one molecule in the continuum, at 55.34 mol/L.", "properties": "Charges, spins and Wiberg's bond orders are of ωB97M-V's orbitals in SMD, in intrinsic atomic orbitals that are built on the free atoms' Hartree–Fock orbitals. The frontier levels are that calculation's too, where the lowest empty one is often a diffuse state, and the dipole is about the centre of mass.", "tests": "Of 464 species that were searched again with twice the starts, 13 came out over 14 kJ/mol lower with outer waters, which is 2.5 powers of ten in a constant, and 13 as much higher. The largest fall was 25 kJ/mol. Of 925 searches of outer waters on ions that had several, 1 ended over 25 kJ/mol above their middle one, or the lower of two. Such a stray is left out, but wouldn't be noticed in a complex with a ligand, which nearly always has only one. In 189 reactions with no outer waters, ωB97M-V/def2-QZVPPD was 2.9 kJ/mol from the main method on average (4.2% of their free energies' mean size). In 189 reactions with no outer waters, ωB97M-V by Psi4 was 0.9 kJ/mol from the main method on average (1.3% of their free energies' mean size).", "runs": "The runs below include those on rival forms, whose warnings needn't apply to the forms that are used."}, "results": [{"model": "with 12 outer waters", "equation": "[As(C₂H₄NO₂)(OH)₅]⁻ + C₂H₅NO₂ ⇌ [AsO(C₂H₄NO₂)₂(OH)₂]⁻ + 2 H₂O", "known_error": "We found too few measured constants of this sort to check it. As a rough guide, this is the check of our binding constants. Against 553 binding constants that were measured, or follow from measured constants, ωB97M-V's values with 12 outer waters were 2.5 powers of ten off on average (50% of their mean size), with a mean error of +1.8.", "scatter": "Independent searches of one solute's outer waters scatter by about 6 kJ/mol, which here is a standard deviation of about 1.5 in the value.", "log₁₀ K of exchange": {"ωB97M-V": -7.7, "PBE0-D3(BJ)": -4.8, "r²SCAN-D4": -7.1, "CCSD(T)": -3.3}, "agreement": "The 4 methods agree in sign, and span 4.4, or 57% of ωB97M-V's value. They share the structures and the model of the water, whose errors aren't in that spread."}, {"model": "with no outer waters", "equation": "[As(C₂H₄NO₂)(OH)₅]⁻ + C₂H₅NO₂ ⇌ [AsO(C₂H₄NO₂)₂(OH)₂]⁻ + 2 H₂O", "known_error": "We found too few measured constants of this sort to check it. As a rough guide, this is the check of our binding constants. Against 553 binding constants that were measured, or follow from measured constants, ωB97M-V's values with no outer waters were 9.3 powers of ten off on average (185% of their mean size), with a mean error of +9.3.", "log₁₀ K of exchange": {"ωB97M-V": -2.5, "PBE0-D3(BJ)": -0.2, "r²SCAN-D4": -2.2, "LC-ωPBE-D3(BJ)": -1.4, "CCSD(T)": 1.9}, "agreement": "The 5 methods differ in sign, and span 4.4, or 176% of ωB97M-V's value. They share the structures and the model of the water, whose errors aren't in that spread.", "in_another_continuum": {"ωB97M-V in C-PCM": -1.8}}], "free_energy's_parts_kJ_per_mol": {"ωB97M-V energy in a vacuum": -83.6, "ωB97M-V SMD solvation": 117.0, "B3LYP-D4 nuclear motion, with spin and symmetry": -19.1, "total with no outer waters": 14.3, "ωB97M-V change to the model with outer waters": 29.5, "total with 12 outer waters": 43.8}, "species": [{"species": "[As(C₂H₄NO₂)(OH)₅]⁻", "spin": "singlet", "coordination_number": 6, "shape": "octahedral", "opposite_each_other": ["OH and OH", "OH and OH", "OH and amine N of C₂H₄NO₂"], "bonds_to_the_centre": [{"donor": "amine N of C₂H₄NO₂", "B3LYP-D4_lengths_Å": [2.122], "ωB97M-V_bond_orders": [0.41]}, {"donor": "OH", "B3LYP-D4_lengths_Å": [1.822, 1.823, 1.826, 1.831, 1.85], "ωB97M-V_bond_orders": [0.64, 0.66, 0.64, 0.63, 0.61]}], "ωB97M-V_charges_e": {"As": 2.06, "C₂H₄NO₂": -0.58, "OH, on average": -0.5}, "most_positive_proton": {"on": "O", "ωB97M-V_charge_e": 0.401, "B3LYP-D4_bond_length_Å": 0.97}, "ωB97M-V_levels_eV": {"highest filled": -9.897, "lowest empty": 0.684}, "ωB97M-V_dipole_D": 9.8, "ωB97M-V_SMD_solvation_energy_kJ_per_mol": -320.7, "CCSD_T1_diagnostic": 0.0144, "B3LYP-D4_zero_point_energy_kJ_per_mol": 369.6, "symmetry_number": 4, "searched": {"relaxations by the learned potential": 176, "constitutions ranked by DFT": 20, "forms that DFT began to relax": 9}, "other_forms": [{"form": "[AsO₂(C₂H₄NO₂)(OH)]⁻", "spin": "singlet", "shape": "tetrahedral", "donors": {"amine N of C₂H₄NO₂": 1, "O": 2, "OH": 1}, "free_energy_above_it_with_no_outer_waters_kJ_per_mol": {"ωB97M-V": -1.7, "PBE0-D3(BJ)": -10.2, "r²SCAN-D4": 1.7, "LC-ωPBE-D3(BJ)": -7.0}}], "forms_compared_with_outer_waters": {"about": "Each is from its own search, and as DFT left it. Their free energies are by ωB97M-V and the learned potential's vibrations, and are unsure by about 10 kJ/mol. ", "forms": [{"form": "[As(C₂H₄NO₂)(OH)₅]⁻", "spin": "singlet", "shape": "octahedral", "donors": {"amine N of C₂H₄NO₂": 1, "OH": 5}, "free_energy_kJ_per_mol": 0}, {"form": "[AsO₂(C₂H₄NO₂)(OH)]⁻", "spin": "singlet", "shape": "tetrahedral", "donors": {"amine N of C₂H₄NO₂": 1, "O": 2, "OH": 1}, "free_energy_kJ_per_mol": 1}]}, "its_clusters_with_outer_waters": [{"hydrogen_bonds_given_to_the_outer_waters": 5, "hydrogen_bonds_taken_from_them": 7, "ωB97M-V_charge_on_them_e": -0.29, "B3LYP-D4_bonds_to_the_centre_Å": {"amine N of C₂H₄NO₂": [2.07], "OH": [1.806, 1.833, 1.84, 1.846, 1.847]}, "ωB97M-V_chemical_potential_less_that_with_no_outer_waters_kJ_per_mol": -14.7}]}, {"species": "C₂H₅NO₂", "spin": "singlet", "the_ligands'_movable_protons_are_on": {"amine N": 1}, "most_positive_proton": {"on": "N", "ωB97M-V_charge_e": 0.39, "B3LYP-D4_bond_length_Å": 1.029}, "ωB97M-V_most_negative_donor's_charge_e": -0.76, "ωB97M-V_levels_eV": {"highest filled": -9.966, "lowest empty": 1.012}, "ωB97M-V_dipole_D": 15.44, "ωB97M-V_SMD_solvation_energy_kJ_per_mol": -195.6, "CCSD_T1_diagnostic": 0.016, "B3LYP-D4_zero_point_energy_kJ_per_mol": 213.5, "symmetry_number": 1, "searched": {"relaxations by the learned potential": 264, "constitutions ranked by DFT": 4, "forms that DFT began to relax": 11}, "its_clusters_with_outer_waters": [{"hydrogen_bonds_given_to_the_outer_waters": 3, "hydrogen_bonds_taken_from_them": 3, "ωB97M-V_charge_on_them_e": -0.06, "ωB97M-V_chemical_potential_less_that_with_no_outer_waters_kJ_per_mol": -8.4}, {"hydrogen_bonds_given_to_the_outer_waters": 2, "hydrogen_bonds_taken_from_them": 3, "ωB97M-V_charge_on_them_e": -0.11, "ωB97M-V_chemical_potential_less_that_with_no_outer_waters_kJ_per_mol": -5.4}, {"hydrogen_bonds_given_to_the_outer_waters": 3, "hydrogen_bonds_taken_from_them": 5, "ωB97M-V_charge_on_them_e": -0.12, "ωB97M-V_chemical_potential_less_that_with_no_outer_waters_kJ_per_mol": -6.4}]}, {"species": "[AsO(C₂H₄NO₂)₂(OH)₂]⁻", "spin": "singlet", "coordination_number": 5, "shape": "trigonal bipyramidal", "opposite_each_other": ["amine N of C₂H₄NO₂ and amine N of C₂H₄NO₂"], "bonds_to_the_centre": [{"donor": "amine N of C₂H₄NO₂", "B3LYP-D4_lengths_Å": [2.085, 2.088], "ωB97M-V_bond_orders": [0.45, 0.44]}, {"donor": "O", "B3LYP-D4_lengths_Å": [1.657], "ωB97M-V_bond_orders": [1.12]}, {"donor": "OH", "B3LYP-D4_lengths_Å": [1.744, 1.745], "ωB97M-V_bond_orders": [0.79, 0.79]}], "ωB97M-V_charges_e": {"As": 2.04, "C₂H₄NO₂, on average": -0.5, "OH, on average": -0.49, "O": -1.07}, "most_positive_proton": {"on": "O", "ωB97M-V_charge_e": 0.38, "B3LYP-D4_bond_length_Å": 1.025}, "ωB97M-V_levels_eV": {"highest filled": -10.004, "lowest empty": 0.735}, "ωB97M-V_dipole_D": 6.62, "ωB97M-V_SMD_solvation_energy_kJ_per_mol": -337.8, "CCSD_T1_diagnostic": 0.0156, "B3LYP-D4_zero_point_energy_kJ_per_mol": 453.2, "symmetry_number": 2, "searched": {"relaxations by the learned potential": 264, "constitutions ranked by DFT": 32, "forms that DFT began to relax": 9}, "B3LYP-D4_harmonic_wavenumbers_cm⁻¹": "23 42 54 63 103 116 176 182 191 223 248 254 264 270 301 338 344 419 434 517 519 593 595 644 649 702 739 757 762 874 898 910 916 924 980 982 1064 1070 1173 1180 1206 1207 1318 1321 1355 1358 1372 1385 1403 1409 1448 1448 1560 1562 1601 1602 2656 2680 3085 3089 3142 3149 3447 3450 3511 3512", "B3LYP-D4_atoms_Å": "As 0.000 0.000 0.000; N 0.244 -1.906 -0.816; C 0.151 -3.101 0.055; C 1.413 -3.386 0.875; O 2.323 -2.500 0.917; O 1.457 -4.491 1.456; H 1.119 -1.920 -1.353; H -0.508 -1.953 -1.512; H -0.063 -3.981 -0.568; H -0.694 -2.964 0.744; N -0.071 1.972 0.675; C 1.024 2.944 0.436; C 1.031 3.558 -0.967; O 1.772 4.549 -1.135; O 0.298 3.030 -1.861; H -0.965 2.359 0.351; H -0.179 1.846 1.687; H 1.985 2.439 0.605; H 0.941 3.759 1.169; O 1.581 -0.064 0.734; O -1.393 -0.390 0.808; O -0.012 0.508 -1.670; H 1.917 -1.031 0.781; H 0.064 1.526 -1.755", "its_clusters_with_outer_waters": [{"hydrogen_bonds_given_to_the_outer_waters": 2, "hydrogen_bonds_taken_from_them": 7, "ωB97M-V_charge_on_them_e": -0.39, "B3LYP-D4_bonds_to_the_centre_Å": {"amine N of C₂H₄NO₂": [2.047, 2.054], "O": [1.679], "OH": [1.742, 1.746]}, "ωB97M-V_chemical_potential_less_that_with_no_outer_waters_kJ_per_mol": -10.0}], "the_first_cluster's_B3LYP-D4_atoms_Å": "As 0.000 0.000 0.000; N 0.171 -1.707 -1.129; C 0.146 -3.041 -0.486; C 1.496 -3.506 0.053; O 2.403 -2.630 0.221; O 1.607 -4.724 0.311; H 1.004 -1.615 -1.721; H -0.648 -1.641 -1.771; H -0.219 -3.779 -1.213; H -0.568 -3.021 0.349; N -0.048 1.759 1.046; C 1.056 2.745 0.989; C 1.003 3.685 -0.216; O 1.714 4.711 -0.156; O 0.265 3.368 -1.202; H -0.939 2.212 0.814; H -0.147 1.450 2.035; H 2.014 2.207 0.971; H 1.032 3.352 1.904; O 1.452 -0.342 0.899; O -1.531 -0.415 0.549; O 0.198 0.810 -1.534; H 1.875 -1.221 0.611; H 0.176 1.820 -1.432; O -2.219 -1.558 -2.732; H -2.620 -0.713 -2.421; H -2.172 -1.490 -3.697; O 6.982 -2.695 0.247; H 6.132 -2.922 0.699; H 6.863 -3.002 -0.664; O -3.198 0.654 -1.349; H -2.670 0.286 -0.595; H -4.125 0.504 -1.110; O 1.710 6.345 -2.354; H 1.684 5.729 -1.579; H 1.085 5.962 -2.987; O -2.975 0.797 2.538; H -3.085 1.729 2.237; H -2.491 0.355 1.800; O -0.545 0.980 3.784; H -0.504 1.747 4.375; H -1.493 0.922 3.502; O 3.695 -5.852 1.653; H 2.918 -5.457 1.178; H 3.344 -6.150 2.505; O -3.124 3.444 1.693; H -2.936 3.454 0.719; H -3.993 3.861 1.788; O -2.547 3.334 -0.972; H -1.575 3.385 -1.085; H -2.778 2.397 -1.174; O -3.197 -2.539 -0.117; H -2.576 -1.836 0.179; H -3.066 -2.542 -1.081; O 4.654 -3.255 1.593; H 3.855 -2.991 1.067; H 4.495 -4.215 1.746; O 4.540 -1.803 3.935; H 4.967 -0.959 3.729; H 4.592 -2.321 3.095"}], "run_times": ["a search by a learned potential (OrbMol-v2, with a cheap continuum), with single points and forces by B3LYP-D4 in C-PCM water in PySCF (20 atoms): 587 s on 8 vCPUs (AMD EPYC).", "relaxation of the likeliest forms by B3LYP-D4 in C-PCM water, in PySCF (20 atoms): 594 s on 8 vCPUs (Intel Xeon).", "a search by a learned potential (OrbMol-v2, with a cheap continuum), with single points by B3LYP-D4 in C-PCM water in PySCF, 3 runs (3 to 10 atoms): 18 to 89 s each on 8 vCPUs (AMD EPYC, Intel Xeon).", "relaxation of the likeliest forms by B3LYP-D4 in C-PCM water, in PySCF, 3 runs (3 to 10 atoms): 17 to 198 s each on 4 vCPUs (AMD EPYC).", "vibrations by B3LYP-D4 in C-PCM water, in PySCF, 2 runs (3 to 10 atoms): 5 to 87 s each on 4 vCPUs (AMD EPYC).", "def2-TZVPD single points in PySCF, in four functionals in SMD water, and in ωB97M-V also in C-PCM and a vacuum, 6 runs (3 to 20 atoms): 11 to 518 s each on 4 vCPUs (AMD EPYC, Intel Xeon).", "vibrations by B3LYP-D4 in C-PCM water, in PySCF, 3 runs (14 to 24 atoms): 216 to 820 s each on 16 vCPUs (AMD EPYC, Intel Xeon).", "a search of outer waters by a learned potential (OrbMol-v2, with a cheap continuum), 6 runs (46 to 60 atoms): 555 to 1,487 s each on 32 vCPUs (AMD EPYC, Intel Xeon).", "relaxation with outer waters by B3LYP-D4 in C-PCM water, in PySCF, 5 runs (46 to 56 atoms): 357 to 1,240 s each on 16 vCPUs (AMD EPYC).", "def2-TZVPD single points in PySCF, in three functionals in SMD water, 2 runs (56 to 60 atoms): 785 to 1,269 s each on 32 vCPUs (AMD EPYC).", "def2-TZVPD single points in PySCF, in three functionals in SMD water, 4 runs (46 to 50 atoms): 569 to 1,159 s each on 16 vCPUs (AMD EPYC).", "vibrations with outer waters by B3LYP-D4 in C-PCM water, in PySCF, 9 runs (46 to 60 atoms): 1,447 to 3,299 s each on 32 vCPUs (AMD EPYC, Intel Xeon).", "a search by a learned potential (OrbMol-v2, with a cheap continuum), with single points and forces by B3LYP-D4 in C-PCM water in PySCF (27 atoms): 785 s on 16 vCPUs (Intel Xeon).", "relaxation of the likeliest forms by B3LYP-D4 in C-PCM water, in PySCF (27 atoms): 603 s on 16 vCPUs (Intel Xeon).", "def2-TZVPD single points in PySCF, in four functionals in SMD water, and in ωB97M-V also in C-PCM and a vacuum (24 atoms): 655 s on 8 vCPUs (AMD EPYC).", "a search for forms with more bound waters by a learned potential (OrbMol-v2, with a cheap continuum), with single points by B3LYP-D4 in C-PCM water in PySCF (27 atoms): 139 s on 8 vCPUs (AMD EPYC).", "relaxation with outer waters by B3LYP-D4 in C-PCM water, in PySCF (60 atoms): 987 s on 32 vCPUs (AMD EPYC)."]}